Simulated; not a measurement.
{"series": "Guests in place of Ni at the coincidence interface of Si-terminated NiSi2(111) with Ti-terminated TiN(111)", "what_changes": "the guest", "about": "These values are gathered from the members' own records, and the series may have further members that aren't given here. A pair of members is compared in the methods that have both. The methods disagree on it if two put it in opposite orders, each by more than any stated margin, and it's otherwise too close to tell if one is within that margin. Signs are counted likewise. A percentage is null where the mean size is within the margin. Agreement between methods doesn't show that they're right.", "quantities": [{"quantity": "segregation energy, in eV: the guest's lowest form at the interface less its lowest in the bulk, so negative where it's bound"}, {"quantity": "change in the ideal work of separation, in eV for each guest, when the interface is parted into two free faces, with the guest on the face of the wire", "methods_and_checks": [{"for": ["Al in place of Ni", "Si in place of Ni", "S in place of Ni", "Cl in place of Ni", "Cu in place of Ni"], "about": "r²SCAN relaxations, from a learned potential's search, with the other methods as single points on those structures, scaled to their own lattices. They're at 0 K, with one guest in a small periodic cell. A guest is kept to its named sort of site, in the bulk too, though it may prefer another. In our tests on 6 cases at interfaces, twice the area moved the lowest segregation energy by 0.04 eV on average (8% of the mean size, and at most 0.11 eV), and the change in the work of separation by 0.07 eV on average (8% of the mean size, and at most 0.18 eV). Harder searches on other potentials found a form over 0.05 eV lower, in the bulk or at the interface, in none of 20 random cases, and on the faces in 4 of 20. None of those tests had a compound wire or SiO2. This sort missed its lab check, of the sign of a guest's effect on adhesion. With the guest in the lowest form that counted on either face, r²SCAN (in some cases r²SCAN+rVV10) had the right sign in 12 of 13 cases where it lowers a measured adhesion, and in 6 of 11 where it raises one (3 of 11 before we found values on oxides' faces unsound, and stopped counting them). With the guest kept on the wire's face those were 9 of 13 and 9 of 11. Most of the measurements are loose, and a bare face can be far more reactive than a real one."}, {"for": ["Mn in place of Ni"], "about": "r²SCAN relaxations, from a learned potential's search, with the other methods as single points on those structures, scaled to their own lattices. They're at 0 K, with one guest in a small periodic cell. A guest is kept to its named sort of site, in the bulk too, though it may prefer another. In our tests on 6 cases at interfaces, twice the area moved the lowest segregation energy by 0.04 eV on average (8% of the mean size, and at most 0.11 eV), and the change in the work of separation by 0.07 eV on average (8% of the mean size, and at most 0.18 eV). Harder searches on other potentials found a form over 0.05 eV lower, in the bulk or at the interface, in none of 20 random cases, and on the faces in 4 of 20. None of those tests had a compound wire or SiO2. This sort missed its lab check, of the sign of a guest's effect on adhesion. With the guest in the lowest form that counted on either face, r²SCAN (in some cases r²SCAN+rVV10) had the right sign in 12 of 13 cases where it lowers a measured adhesion, and in 6 of 11 where it raises one (3 of 11 before we found values on oxides' faces unsound, and stopped counting them). With the guest kept on the wire's face those were 9 of 13 and 9 of 11. Most of the measurements are loose, and a bare face can be far more reactive than a real one."}], "members": [{"member": "Al in place of Ni", "note": "In r²SCAN, PBEsol and RPBE, on the faces, the cell without the guest is magnetic, and the guest can change its moments. The clean NiSi2 parts more easily within itself, so this isn't where the joint would break, and its own atoms may also gain by staying on the other face.", "r²SCAN": 0.19, "PBEsol": 0.35, "RPBE": 0.41}, {"member": "Si in place of Ni", "note": "In r²SCAN, PBEsol and RPBE, on the faces, the cell without the guest is magnetic, and the guest can change its moments. The clean NiSi2 parts more easily within itself, so this isn't where the joint would break, and its own atoms may also gain by staying on the other face.", "r²SCAN": -0.05, "PBEsol": 0.25, "RPBE": 0.15}, {"member": "S in place of Ni", "note": "In r²SCAN, PBEsol and RPBE, on the faces, the cell without the guest is magnetic, and the guest can change its moments. The clean NiSi2 parts more easily within itself, so this isn't where the joint would break, and its own atoms may also gain by staying on the other face.", "r²SCAN": -1.04, "PBEsol": -0.75, "RPBE": -0.89}, {"member": "Cl in place of Ni", "note": "In r²SCAN, PBEsol and RPBE, on the faces, the cell without the guest is magnetic, and the guest can change its moments. The clean NiSi2 parts more easily within itself, so this isn't where the joint would break, and its own atoms may also gain by staying on the other face.", "r²SCAN": -2.48, "PBEsol": -1.91, "RPBE": -2.23}, {"member": "Mn in place of Ni", "r²SCAN": 0.05, "PBEsol": 0.05, "RPBE": 0.08}, {"member": "Cu in place of Ni", "note": "In r²SCAN, PBEsol and RPBE, on the faces, the cell without the guest is magnetic, and the guest can change its moments. The clean NiSi2 parts more easily within itself, so this isn't where the joint would break, and its own atoms may also gain by staying on the other face.", "r²SCAN": 0.24, "PBEsol": 0.26, "RPBE": 0.26}], "agreement": {"margin": 0.05, "PBEsol against r²SCAN": {"on_each_member's_sign": {"agree": 4, "disagree": 0, "too_close_to_tell": 2}, "on_each_pair's_order": {"agree": 12, "disagree": 1, "too_close_to_tell": 2}, "mean_difference": 0.223, "mean_absolute_difference_as_percent_of_the_mean_size": 33.1, "mean_absolute_difference_in_changes_between_members_as_percent_of_their_mean_size": 22.0}, "RPBE against r²SCAN": {"on_each_member's_sign": {"agree": 4, "disagree": 0, "too_close_to_tell": 2}, "on_each_pair's_order": {"agree": 13, "disagree": 1, "too_close_to_tell": 1}, "mean_difference": 0.145, "mean_absolute_difference_as_percent_of_the_mean_size": 21.5, "mean_absolute_difference_in_changes_between_members_as_percent_of_their_mean_size": 10.2}}}, {"quantity": "change in the ideal work of separation, in eV for each guest, when the interface is parted into two free faces, with the guest on the face of the other material", "methods_and_checks": [{"for": ["Al in place of Ni", "Si in place of Ni", "S in place of Ni", "Cl in place of Ni", "Cu in place of Ni"], "about": "r²SCAN relaxations, from a learned potential's search, with the other methods as single points on those structures, scaled to their own lattices. They're at 0 K, with one guest in a small periodic cell. A guest is kept to its named sort of site, in the bulk too, though it may prefer another. In our tests on 6 cases at interfaces, twice the area moved the lowest segregation energy by 0.04 eV on average (8% of the mean size, and at most 0.11 eV), and the change in the work of separation by 0.07 eV on average (8% of the mean size, and at most 0.18 eV). Harder searches on other potentials found a form over 0.05 eV lower, in the bulk or at the interface, in none of 20 random cases, and on the faces in 4 of 20. None of those tests had a compound wire or SiO2. This sort missed its lab check, of the sign of a guest's effect on adhesion. With the guest in the lowest form that counted on either face, r²SCAN (in some cases r²SCAN+rVV10) had the right sign in 12 of 13 cases where it lowers a measured adhesion, and in 6 of 11 where it raises one (3 of 11 before we found values on oxides' faces unsound, and stopped counting them). With the guest kept on the wire's face those were 9 of 13 and 9 of 11. Most of the measurements are loose, and a bare face can be far more reactive than a real one."}, {"for": ["Mn in place of Ni"], "about": "r²SCAN relaxations, from a learned potential's search, with the other methods as single points on those structures, scaled to their own lattices. They're at 0 K, with one guest in a small periodic cell. A guest is kept to its named sort of site, in the bulk too, though it may prefer another. In our tests on 6 cases at interfaces, twice the area moved the lowest segregation energy by 0.04 eV on average (8% of the mean size, and at most 0.11 eV), and the change in the work of separation by 0.07 eV on average (8% of the mean size, and at most 0.18 eV). Harder searches on other potentials found a form over 0.05 eV lower, in the bulk or at the interface, in none of 20 random cases, and on the faces in 4 of 20. None of those tests had a compound wire or SiO2. This sort missed its lab check, of the sign of a guest's effect on adhesion. With the guest in the lowest form that counted on either face, r²SCAN (in some cases r²SCAN+rVV10) had the right sign in 12 of 13 cases where it lowers a measured adhesion, and in 6 of 11 where it raises one (3 of 11 before we found values on oxides' faces unsound, and stopped counting them). With the guest kept on the wire's face those were 9 of 13 and 9 of 11. Most of the measurements are loose, and a bare face can be far more reactive than a real one."}], "members": [{"member": "Al in place of Ni", "note": "In r²SCAN, PBEsol and RPBE, on the faces, the cell without the guest is magnetic, and the guest can change its moments. The clean NiSi2 parts more easily within itself, so this isn't where the joint would break, and its own atoms may also gain by staying on the other face.", "r²SCAN": 0.56, "PBEsol": 0.65, "RPBE": 0.66}, {"member": "Si in place of Ni", "note": "In r²SCAN, PBEsol and RPBE, on the faces, the cell without the guest is magnetic, and the guest can change its moments. The clean NiSi2 parts more easily within itself, so this isn't where the joint would break, and its own atoms may also gain by staying on the other face.", "r²SCAN": -0.08, "PBEsol": 0.14, "RPBE": 0.0}, {"member": "S in place of Ni", "note": "In r²SCAN, PBEsol and RPBE, on the faces, the cell without the guest is magnetic, and the guest can change its moments. The clean NiSi2 parts more easily within itself, so this isn't where the joint would break, and its own atoms may also gain by staying on the other face.", "r²SCAN": -3.1, "PBEsol": -2.62, "RPBE": -2.83}, {"member": "Cl in place of Ni", "note": "In r²SCAN, PBEsol and RPBE, on the faces, the cell without the guest is magnetic, and the guest can change its moments. The clean NiSi2 parts more easily within itself, so this isn't where the joint would break, and its own atoms may also gain by staying on the other face.", "r²SCAN": -4.01, "PBEsol": -3.62, "RPBE": -3.69}, {"member": "Mn in place of Ni", "r²SCAN": 2.4, "PBEsol": 3.49, "RPBE": 2.64}, {"member": "Cu in place of Ni", "note": "In r²SCAN, PBEsol and RPBE, on the faces, the cell without the guest is magnetic, and the guest can change its moments. The clean NiSi2 parts more easily within itself, so this isn't where the joint would break, and its own atoms may also gain by staying on the other face.", "r²SCAN": 1.4, "PBEsol": 1.37, "RPBE": 0.94}], "agreement": {"margin": 0.05, "PBEsol against r²SCAN": {"on_each_member's_sign": {"agree": 5, "disagree": 1}, "on_each_pair's_order": {"agree": 15, "disagree": 0}, "mean_difference": 0.373, "mean_absolute_difference_as_percent_of_the_mean_size": 19.9, "mean_absolute_difference_in_changes_between_members_as_percent_of_their_mean_size": 15.0}, "RPBE against r²SCAN": {"on_each_member's_sign": {"agree": 5, "disagree": 0, "too_close_to_tell": 1}, "on_each_pair's_order": {"agree": 15, "disagree": 0}, "mean_difference": 0.0917, "mean_absolute_difference_as_percent_of_the_mean_size": 12.7, "mean_absolute_difference_in_changes_between_members_as_percent_of_their_mean_size": 10.0}}}]}